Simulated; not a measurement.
{"formula": "Na2PtH4", "space_group": "I4/mmm", "property": "relaxed structure and formation energy", "method": {"name": "r²SCAN", "program": "dft", "known_error": "On compounds other than oxides and halides in our tests, it missed measured formation enthalpies by 0.06 eV per atom and volumes by 1.6% on average. Its competing phases and elements may have used any of our builds. Put on one zero, their energies agreed within 0.13 meV per atom in nine of ten, but about one magnetic run in fifty ended in another state."}, "notes": ["A learned potential took the relaxation's first steps, and DFT finished it. No distortion of lower symmetry was looked for, except any that an order of spins or orbitals brings, so the crystal may be unstable against one.", "The values with spin–orbit coupling rest on a further run, with no atom moved. All the others leave it out.", "The hull is built from a list of measured and predicted phases of these elements, in the same method. Most of those were relaxed by a learned potential and then loosely by DFT, which in a few left the potential's cell as it was.", "In our tests the cohesive energies of 22 transition metals missed by 0.4 eV per atom on average, and a compound carries its elements' errors in proportion.", "The formation energy leaves out zero-point energy, which matters with so much hydrogen.", "Through its 8 H, Na shares faces with 2 Na, edges with 4 Na and 4 Pt, and corners with 8 Na. Through its 4 H, Pt shares edges with 8 Na.", "The formation energy is relative to bcc Na, fcc Pt and H₂ molecules.", "The gap in r²SCAN is typically 20 to 30% too narrow, by our tests.", "With spin–orbit coupling a gap in r²SCAN is usually too narrow, so it needn't be nearer the real one than the gap without."], "values": {"formation_energy_eV_per_atom": -0.448, "energy_above_hull_meV_per_atom": 0, "cohesive_energy_eV_per_atom": 2.9, "band_gap_eV": 2.56, "gap_is_direct": false, "least_direct_gap_eV": 2.58, "density_g_per_cm3": 4.53, "volume_Å3_per_atom": 12.84, "magnetic_order": "none", "formation_energy_with_spin_orbit_eV_per_atom": -0.441, "band_gap_with_spin_orbit_eV": 2.28, "least_direct_gap_with_spin_orbit_eV": 2.29, "dimensions_of_bonding": 3, "is_polar": false, "nearest_neighbours_Å": {"Pt–H": 1.64, "Na–H": 2.49}, "neighbours": {"Na": "8 H at 2.49 Å [distorted NaH₈ cube]", "Pt": "4 H at 1.64 Å [PtH₄ square]", "H": "1 Pt at 1.64 Å and 4 Na at 2.49 Å"}, "shortest_distances_of_other_pairs_Å": {"Na–Pt": 3.09, "Na–Na": 3.31}, "lowest_mixture_of_other_formulas": [{"formula": "Na2PtH6", "space_group": "Fm-3m", "share_of_atoms": 0.571, "formation_energy_eV_per_atom": -0.436, "structure_is_from": "the Materials Project"}, {"formula": "Na3PtH4", "space_group": "Cmcm", "share_of_atoms": 0.381, "formation_energy_eV_per_atom": -0.388, "structure_is_by_analogy": true}, {"formula": "NaPt2", "space_group": "Fd-3m", "share_of_atoms": 0.048, "formation_energy_eV_per_atom": -0.438, "structure_is_from": "the Materials Project"}], "energy_above_that_mixture_meV_per_atom": -31}, "measured": ["Measured at an unlisted temperature: a = 5.270 Å and c = 6.800 Å (Zeitschrift für Kristallographie 162, 43, 1983; COD 8104240). That crystal had deuterium in place of hydrogen. The relaxed volume is 4.8% smaller. In the measured cell, the relaxed fractional coordinates put every atom within 0.07 Å of its measured place.", "Measured: volume 13.49 Å³/atom (diffraction)."], "structure": {"cell": {"a": 5.209, "c": 6.627}, "sites": [["Na", "4d", 0, 0.5, 0.25], ["Pt", "2a", 0, 0, 0], ["H", "8h", 0.2231, 0.2231, 0]], "relaxed_in": "r²SCAN", "before_relaxation": {"source": "a measured one, of the deuterated compound, from the Crystallography Open Database", "space_group": "I4/mmm", "cell": {"a": 5.27, "c": 6.8}, "sites": [["Na", "4d", 0, 0.5, 0.25], ["Pt", "2a", 0, 0, 0], ["H", "8h", 0.214, 0.214, 0]]}}, "notes_on_the_results": {"notes": ["Another structure of this formula, one built by analogy with a form of K₂PtH₄, in space group P4_2/mnm, lies 5 meV per atom above the crystal, which counts as a tie, and has nearly the same volume.", "The relaxed crystal is itself among the listed phases, one from the Materials Project, and the Materials Project or the COD lists a sample in its space group.", "No moments survive from a start with parallel spins.", "The band gap is indirect, from a point near k = (0.17, 0.17, 1) to the zone-boundary point k = (0, 0, 1). At their nearest, the two edges' k-points lie 0.28 Å⁻¹ apart. The least direct gap lies at the zone-boundary point k = (0, 0, 1). Here k is in the reciprocal axes of the conventional cell."]}, "run_times": {"relaxation_and_ground_state": ["r²SCAN single point, 3 runs (7 atoms): from 4 s (75 k-points) to 5 s (432 k-points) on 4 vCPUs (AMD EPYC), summing to 14 s.", "r²SCAN relaxation (7 atoms, 5×5×5 k-mesh, 6 steps): 6 s on 4 vCPUs (AMD EPYC).", "r²SCAN single point with band energies, 2 runs (7 atoms, 5×5×5 k-mesh): 4 s (bands at 10 k-points) and 5 s (bands at 67 k-points) on 4 vCPUs (AMD EPYC).", "r²SCAN+SOC single point with band energies (7 atoms, 75 k-points, bands at 8 k-points): 6 s on 4 vCPUs (AMD EPYC).", "r²SCAN+SOC single point with band energies (7 atoms, 75 k-points, with a search for the band edges over many further k-points): 5 s on 16 vCPUs (AMD EPYC).", "Together these used 3.7 vCPU-minutes."]}}